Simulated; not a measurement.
{"material": "amorphous C₃₁N₂₈Si₂₄H₁₇ at 2.571 g/cm³", "nominal_atomic_percent": {"C": 31.0, "H": 17.0, "N": 28.0, "Si": 24.0}, "how_its_cells_were_made": "Learned potentials (NEPs) cooled 6 melts of about 113 atoms (starting temperature 4000 K) at 8.8 K/ps, at the stated density. Of several coolings of each, the amorphous one of lowest energy was annealed by the learned potential PET-MAD. The amorphous ones were 6 from NEP89. VASP, in r²SCAN+rVV10 without spin, then relaxed each glass's atoms at 0 K. Springs hindered gas molecules from forming while it was hot. The density is an input. So fast a quench leaves far more dangling bonds than a real film has, and the composition may really crystallise or unmix.", "cell": "Number 5 of 6. One cell's values scatter about the glass's.", "atoms_in_the_cell": {"C": 35, "H": 20, "N": 32, "Si": 27}, "structure": {"method": "A learned potential's quench, last relaxed in r²SCAN+rVV10 by our DFT code.", "cubic_cell_side_angstrom": 10.208, "positions_angstrom": {"C": [[0.2, 3.55, 1.37], [4.07, 3.58, 5.33], [3.61, 7.83, 7.0], [3.6, 1.16, 7.4], [2.35, 0.82, 0.19], [8.06, 3.6, 2.11], [4.67, 0.0, 7.6], [2.65, 3.45, 1.44], [7.7, 6.56, 1.43], [2.46, 9.85, 9.7], [6.96, 1.59, 4.95], [3.99, 2.4, 7.86], [1.26, 1.45, 0.9], [7.91, 1.1, 2.72], [8.52, 4.71, 2.9], [8.46, 6.01, 2.59], [3.39, 4.54, 8.9], [1.04, 2.28, 4.49], [5.44, 2.78, 8.18], [0.13, 0.79, 1.46], [5.41, 4.0, 5.86], [1.37, 2.86, 1.09], [6.24, 3.13, 6.86], [3.88, 9.39, 9.38], [9.2, 5.59, 8.73], [9.2, 1.5, 1.88], [8.86, 5.89, 7.31], [3.08, 4.7, 1.7], [7.11, 2.01, 6.26], [9.08, 5.02, 6.31], [4.08, 7.27, 5.71], [4.31, 8.7, 7.94], [7.96, 0.86, 4.16], [3.01, 3.43, 8.16], [9.22, 2.88, 1.67]], "H": [[8.24, 6.5, 0.5], [5.53, 0.15, 6.94], [0.07, 1.79, 4.45], [9.41, 6.49, 9.3], [3.25, 1.44, 0.16], [1.14, 4.03, 8.16], [3.35, 2.68, 1.77], [0.97, 3.19, 5.1], [0.9, 5.41, 6.18], [7.02, 3.83, 7.2], [0.24, 4.62, 1.52], [9.55, 4.06, 6.48], [9.5, 3.02, 9.1], [8.34, 5.09, 9.21], [1.32, 2.61, 3.49], [6.12, 4.17, 5.02], [9.07, 6.68, 3.19], [10.05, 4.93, 8.85], [9.25, 4.43, 3.67], [8.73, 5.24, 5.31]], "N": [[2.46, 5.89, 1.17], [0.99, 8.4, 6.22], [1.83, 5.79, 6.33], [5.86, 4.52, 0.44], [7.34, 8.38, 3.51], [6.1, 9.25, 1.15], [0.94, 8.11, 1.16], [7.32, 8.02, 8.51], [1.71, 3.26, 7.85], [4.89, 0.19, 9.03], [5.46, 6.12, 2.91], [4.77, 8.18, 4.7], [6.74, 6.72, 5.68], [8.64, 9.09, 0.88], [3.48, 4.6, 4.47], [2.3, 0.97, 6.88], [5.34, 3.27, 2.89], [10.03, 9.02, 3.61], [3.9, 2.23, 4.94], [1.91, 7.12, 3.77], [5.73, 5.85, 8.07], [3.57, 8.47, 2.1], [5.1, 7.07, 0.11], [8.54, 8.76, 6.1], [9.9, 0.75, 6.69], [5.03, 0.46, 3.15], [7.64, 0.59, 8.77], [9.6, 2.47, 8.26], [9.91, 9.0, 8.7], [6.11, 1.77, 0.71], [1.68, 7.11, 8.9], [2.54, 9.88, 4.32]], "Si": [[7.42, 8.34, 1.77], [0.83, 1.81, 7.51], [6.12, 1.33, 9.28], [5.43, 5.86, 6.39], [8.5, 9.33, 4.45], [8.3, 9.26, 9.35], [4.58, 8.57, 0.74], [2.53, 5.87, 9.67], [10.09, 9.25, 1.85], [6.28, 0.57, 1.92], [4.01, 9.32, 3.59], [2.22, 7.38, 2.08], [8.46, 1.44, 7.47], [6.39, 3.26, 1.51], [4.41, 4.71, 3.01], [2.43, 1.23, 5.12], [1.93, 7.27, 7.17], [1.11, 8.56, 9.67], [9.96, 9.29, 6.95], [5.2, 4.47, 9.06], [1.29, 8.63, 4.51], [5.7, 7.47, 8.72], [6.15, 7.32, 4.16], [7.83, 7.39, 6.87], [5.32, 1.93, 4.01], [2.78, 6.11, 4.95], [5.99, 6.04, 1.22]]}}, "density": {"method": "It's an input.", "g_per_cm3": 2.57}, "pressure": {"method": "The static pressure at that density, in r²SCAN+rVV10 by our DFT code.", "known_error": "It was within 1.5 GPa of VASP's in 19 films. It depends on the quench, and isn't a prediction of a deposited film's stress.", "gpa": 0.2}, "thermal_conductivity": {"method": "Calculated by the harmonic theory of Allen and Feldman, in r²SCAN+rVV10 without spin, by our plane-wave PAW DFT code. That relaxed the cell's atoms again at its volume, to 0.003 eV/Å, and found its force constants by perturbation theory, at 500 eV and the k-point (¼, ¼, ¼). They were interpolated to 4×4×4 wavevectors. The long-ranged forces of the Born charges are left out in this cell, where the filled and empty levels at that k-point, which may be a defect's, lie within 0.5 eV, and the levels there are smeared by 0.05 eV. A mode's diffusivity sums its couplings to the others by the heat flux, and we gave that sum's delta function a Gaussian's standard deviation of 2.1 meV, which is four spacings of the lower half of the modes. The modes have Bose–Einstein statistics, and the structure is frozen at every temperature. Anharmonicity, the long free paths of sound waves, any electrons' heat and a film's interfaces are left out.", "known_error": "It failed its check, and can read far too low. For 17 films of silicon nitride, silicon and carbon at room temperature, it gave a median 0.7 of the measured value, and 0.4 to 1.0 for eight in ten. It told them apart no better than one constant does. Hydrogenated silicon came out at a third of the measured value, and a bulk diamond-like carbon at under a tenth. Three carbon films read 0.8 to 1.5 at room temperature, and 0.4 to 0.9 at 100 K.", "cautions": ["Some of these results are doubtful; see the notes after them."], "at_300_k_w_per_m_k": 1.25, "along_x_y_and_z_at_300_k_w_per_m_k": [1.22, 1.32, 1.21], "by_temperature_w_per_m_k": {"100 K": 0.445, "150 K": 0.736, "200 K": 0.962, "250 K": 1.13, "300 K": 1.25, "400 K": 1.41, "500 K": 1.5, "600 K": 1.56}, "notes_on_the_results": {"cautions": ["In this cell, halving or doubling the Gaussian changes the value at 100 K by 14%."]}}, "run_times": ["r²SCAN+rVV10 relaxation, perturbation theory and Allen–Feldman sums in our DFT code (114 atoms): 921 s on 16 vCPUs (AMD EPYC)."]}